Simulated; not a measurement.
{"series": "On β-ZrF₄(100) with one added ZrF₄ unit, one Zr atom takes one Me₂amd after another", "what_changes": "their number", "about": "These values are gathered from the members' own records, and the series may have further members that aren't given here. A pair of members is compared in the methods that have both. The methods disagree on it if two put it in opposite orders, each by more than any stated margin, and it's otherwise too close to tell if one is within that margin. Signs are counted likewise. A percentage is null where the mean size is within the margin. Agreement between methods doesn't show that they're right.", "quantities": [{"quantity": "the energy to take up the last ligand from its acid, in eV", "methods_and_checks": ["A model of a step in thermal atomic layer etching. Materials and reagents are varied systematically, so this pair needn't be a known or workable etch. Each value is the energy of its equation's right side less the left, so a large positive one is a very unfavourable step. What isn't in square brackets is a gas. Each gas is the one written molecule, though some would condense or form dimers, as those of Al and Ga do strongly. Plane-wave PAW DFT, with no zero-point terms. Learned potentials proposed the structures, r²SCAN+rVV10 converged them, and any other method is a single point on those. RPBE has no dispersion term, so can put a state that dispersion binds, as it does a large adsorbed molecule, far too high. This sort missed our check against the temperatures at which chlorosilanes and TiCl₄ begin to etch fluoride powders, which tests only an order. Over 17 cases, the energy of an atom's whole removal from one flat face in r²SCAN+rVV10 put 28 of 38 like pairs (74%) in the measured order, where the mark was 75% and chance gives 50%. Those cases rest on seven slabs, and no other ligand or sort of surface was tested. With two or more ligands on the atom, one search alone can miss a far lower form. "], "members": [{"member": "1", "note": "[surface] + H(Me₂amd) → [Zr with 1 Me₂amd] + HF. It starts from a rebuilt surface, 0.06 eV below the prepared one in r²SCAN+rVV10, in which the Zr atom has 6 F as neighbours. HSE06-D3(BJ), rev-vdW-DF2 and above all RPBE put the prepared surface below the rebuilt one, which shifts their values wherever only one side is rebuilt. Me₂amd is N,N'-dimethylacetamidinate.", "r²SCAN+rVV10": -0.41, "rev-vdW-DF2": -0.5, "RPBE": -0.3, "ωB97M-V": -0.44}, {"member": "2", "note": "[Zr with 1 Me₂amd] + H(Me₂amd) → [Zr with 2 Me₂amd] + HF. It starts from a rebuilt surface, 0.06 eV below the prepared one in r²SCAN+rVV10, in which the Zr atom has 6 F as neighbours. HSE06-D3(BJ), rev-vdW-DF2 and above all RPBE put the prepared surface below the rebuilt one, which shifts their values wherever only one side is rebuilt. With 2 Me₂amd, the Zr atom has moved 2.1 Å from its place in the rebuilt surface, and is already partly removed. Me₂amd is N,N'-dimethylacetamidinate.", "r²SCAN+rVV10": -0.12, "HSE06-D3(BJ)": -0.29, "rev-vdW-DF2": -0.13, "RPBE": 0.68, "ωB97M-V": -0.19}, {"member": "3", "note": "[Zr with 2 Me₂amd] + H(Me₂amd) → [Zr with 3 Me₂amd] + HF. It starts from a rebuilt surface, 0.06 eV below the prepared one in r²SCAN+rVV10, in which the Zr atom has 6 F as neighbours. HSE06-D3(BJ), rev-vdW-DF2 and above all RPBE put the prepared surface below the rebuilt one, which shifts their values wherever only one side is rebuilt. With 2 Me₂amd, the Zr atom has moved 2.1 Å from its place in the rebuilt surface, and is already partly removed. With 3 Me₂amd, the Zr atom has moved 2.3 Å from its place in the rebuilt surface, and is already partly removed. Me₂amd is N,N'-dimethylacetamidinate.", "HSE06-D3(BJ)": 0.26, "rev-vdW-DF2": 0.34, "RPBE": 1.22, "ωB97M-V": 0.2}]}, {"quantity": "the energy for the atom to leave with its ligands, in eV", "methods_and_checks": ["A model of a step in thermal atomic layer etching. Materials and reagents are varied systematically, so this pair needn't be a known or workable etch. Each value is the energy of its equation's right side less the left, so a large positive one is a very unfavourable step. What isn't in square brackets is a gas. Each gas is the one written molecule, though some would condense or form dimers, as those of Al and Ga do strongly. Plane-wave PAW DFT, with no zero-point terms. Learned potentials proposed the structures, r²SCAN+rVV10 converged them, and any other method is a single point on those. RPBE has no dispersion term, so can put a state that dispersion binds, as it does a large adsorbed molecule, far too high. This sort missed our check against the temperatures at which chlorosilanes and TiCl₄ begin to etch fluoride powders, which tests only an order. Over 17 cases, the energy of an atom's whole removal from one flat face in r²SCAN+rVV10 put 28 of 38 like pairs (74%) in the measured order, where the mark was 75% and chance gives 50%. Those cases rest on seven slabs, and no other ligand or sort of surface was tested. With two or more ligands on the atom, one search alone can miss a far lower form. "], "members": [{"member": "1", "note": "[Zr with 1 Me₂amd] → [vacancy] + ZrF₃(Me₂amd). It starts from a rebuilt surface, 0.06 eV below the prepared one in r²SCAN+rVV10, in which the Zr atom has 6 F as neighbours. HSE06-D3(BJ), rev-vdW-DF2 and above all RPBE put the prepared surface below the rebuilt one, which shifts their values wherever only one side is rebuilt.", "r²SCAN+rVV10": 2.81, "HSE06-D3(BJ)": 2.42, "rev-vdW-DF2": 2.05, "RPBE": -0.01, "ωB97M-V": 2.83}, {"member": "2", "note": "[Zr with 2 Me₂amd] → [vacancy] + ZrF₂(Me₂amd)₂. It starts from a rebuilt surface, 0.06 eV below the prepared one in r²SCAN+rVV10, in which the Zr atom has 6 F as neighbours. HSE06-D3(BJ), rev-vdW-DF2 and above all RPBE put the prepared surface below the rebuilt one, which shifts their values wherever only one side is rebuilt. With 2 Me₂amd, the Zr atom has moved 2.1 Å from its place in the rebuilt surface, and is already partly removed.", "r²SCAN+rVV10": 3.46, "HSE06-D3(BJ)": 3.18, "rev-vdW-DF2": 2.73, "RPBE": 0.17, "ωB97M-V": 3.48}, {"member": "3", "note": "[Zr with 3 Me₂amd] → [vacancy] + ZrF(Me₂amd)₃. It starts from a rebuilt surface, 0.06 eV below the prepared one in r²SCAN+rVV10, in which the Zr atom has 6 F as neighbours. HSE06-D3(BJ), rev-vdW-DF2 and above all RPBE put the prepared surface below the rebuilt one, which shifts their values wherever only one side is rebuilt. With 3 Me₂amd, the Zr atom has moved 2.3 Å from its place in the rebuilt surface, and is already partly removed.", "r²SCAN+rVV10": 3.73, "HSE06-D3(BJ)": 3.52, "rev-vdW-DF2": 2.99, "RPBE": 0.14, "ωB97M-V": 3.84}], "agreement": {"margin": 0.03, "all methods but RPBE": {"on_each_member's_sign": {"agree": 3, "disagree": 0}, "on_each_pair's_order": {"agree": 3, "disagree": 0}}, "all methods": {"on_each_member's_sign": {"agree": 2, "disagree": 0, "too_close_to_tell": 1}, "on_each_pair's_order": {"agree": 2, "disagree": 0, "too_close_to_tell": 1}}, "HSE06-D3(BJ) against r²SCAN+rVV10": {"on_each_member's_sign": {"agree": 3, "disagree": 0}, "on_each_pair's_order": {"agree": 3, "disagree": 0}, "mean_difference": -0.293, "mean_absolute_difference_as_percent_of_the_mean_size": 8.8, "mean_absolute_difference_in_changes_between_members_as_percent_of_their_mean_size": 19.6}, "rev-vdW-DF2 against r²SCAN+rVV10": {"on_each_member's_sign": {"agree": 3, "disagree": 0}, "on_each_pair's_order": {"agree": 3, "disagree": 0}, "mean_difference": -0.743, "mean_absolute_difference_as_percent_of_the_mean_size": 22.3, "mean_absolute_difference_in_changes_between_members_as_percent_of_their_mean_size": 3.3}, "ωB97M-V against r²SCAN+rVV10": {"on_each_member's_sign": {"agree": 3, "disagree": 0}, "on_each_pair's_order": {"agree": 3, "disagree": 0}, "mean_difference": 0.05, "mean_absolute_difference_as_percent_of_the_mean_size": 1.5, "mean_absolute_difference_in_changes_between_members_as_percent_of_their_mean_size": 9.8}, "RPBE against r²SCAN+rVV10": {"on_each_member's_sign": {"agree": 2, "disagree": 0, "too_close_to_tell": 1}, "on_each_pair's_order": {"agree": 2, "disagree": 0, "too_close_to_tell": 1}, "mean_difference": -3.23, "mean_absolute_difference_as_percent_of_the_mean_size": 97.0, "mean_absolute_difference_in_changes_between_members_as_percent_of_their_mean_size": 83.7}}}, {"quantity": "the energy of the whole removal from this site, in eV", "methods_and_checks": ["A model of a step in thermal atomic layer etching. Materials and reagents are varied systematically, so this pair needn't be a known or workable etch. Each value is the energy of its equation's right side less the left, so a large positive one is a very unfavourable step. What isn't in square brackets is a gas. Each gas is the one written molecule, though some would condense or form dimers, as those of Al and Ga do strongly. Plane-wave PAW DFT, with no zero-point terms. Learned potentials proposed the structures, r²SCAN+rVV10 converged them, and any other method is a single point on those. RPBE has no dispersion term, so can put a state that dispersion binds, as it does a large adsorbed molecule, far too high. This sort missed our check against the temperatures at which chlorosilanes and TiCl₄ begin to etch fluoride powders, which tests only an order. Over 17 cases, the energy of an atom's whole removal from one flat face in r²SCAN+rVV10 put 28 of 38 like pairs (74%) in the measured order, where the mark was 75% and chance gives 50%. Those cases rest on seven slabs, and no other ligand or sort of surface was tested. With two or more ligands on the atom, one search alone can miss a far lower form. "], "members": [{"member": "1", "note": "[surface] + H(Me₂amd) → [vacancy] + ZrF₃(Me₂amd) + HF. It starts from a rebuilt surface, 0.06 eV below the prepared one in r²SCAN+rVV10, in which the Zr atom has 6 F as neighbours. HSE06-D3(BJ), rev-vdW-DF2 and above all RPBE put the prepared surface below the rebuilt one, which shifts their values wherever only one side is rebuilt.", "r²SCAN+rVV10": 2.4, "HSE06-D3(BJ)": 1.77, "rev-vdW-DF2": 1.55, "ωB97M-V": 2.39}, {"member": "2", "note": "[surface] + 2 H(Me₂amd) → [vacancy] + ZrF₂(Me₂amd)₂ + 2 HF. It starts from a rebuilt surface, 0.06 eV below the prepared one in r²SCAN+rVV10, in which the Zr atom has 6 F as neighbours. HSE06-D3(BJ), rev-vdW-DF2 and above all RPBE put the prepared surface below the rebuilt one, which shifts their values wherever only one side is rebuilt.", "r²SCAN+rVV10": 2.93, "HSE06-D3(BJ)": 2.24, "rev-vdW-DF2": 2.09, "ωB97M-V": 2.85}, {"member": "3", "note": "[surface] + 3 H(Me₂amd) → [vacancy] + ZrF(Me₂amd)₃ + 3 HF. It starts from a rebuilt surface, 0.06 eV below the prepared one in r²SCAN+rVV10, in which the Zr atom has 6 F as neighbours. HSE06-D3(BJ), rev-vdW-DF2 and above all RPBE put the prepared surface below the rebuilt one, which shifts their values wherever only one side is rebuilt.", "r²SCAN+rVV10": 3.51, "HSE06-D3(BJ)": 2.84, "rev-vdW-DF2": 2.69, "ωB97M-V": 3.41}]}, {"quantity": "the energy of the whole removal from the bulk crystal, in eV", "methods_and_checks": ["A model of a step in thermal atomic layer etching. Materials and reagents are varied systematically, so this pair needn't be a known or workable etch. Each value is the energy of its equation's right side less the left, so a large positive one is a very unfavourable step. What isn't in square brackets is a gas. Each gas is the one written molecule, though some would condense or form dimers, as those of Al and Ga do strongly. Plane-wave PAW DFT, with no zero-point terms. Learned potentials proposed the structures, r²SCAN+rVV10 converged them, and any other method is a single point on those. RPBE has no dispersion term, so can put a state that dispersion binds, as it does a large adsorbed molecule, far too high. This sort missed our check against the temperatures at which chlorosilanes and TiCl₄ begin to etch fluoride powders, which tests only an order. Over 17 cases, the energy of an atom's whole removal from one flat face in r²SCAN+rVV10 put 28 of 38 like pairs (74%) in the measured order, where the mark was 75% and chance gives 50%. Those cases rest on seven slabs, and no other ligand or sort of surface was tested. With two or more ligands on the atom, one search alone can miss a far lower form. "], "members": [{"member": "1", "note": "[Zr's share of the crystal] + H(Me₂amd) → ZrF₃(Me₂amd) + HF.", "r²SCAN+rVV10": 2.89, "HSE06-D3(BJ)": 2.52, "rev-vdW-DF2": 2.23, "RPBE": 0.94, "ωB97M-V": 2.89}, {"member": "2", "note": "[Zr's share of the crystal] + 2 H(Me₂amd) → ZrF₂(Me₂amd)₂ + 2 HF.", "r²SCAN+rVV10": 3.42, "HSE06-D3(BJ)": 2.99, "rev-vdW-DF2": 2.77, "RPBE": 1.79, "ωB97M-V": 3.36}, {"member": "3", "note": "[Zr's share of the crystal] + 3 H(Me₂amd) → ZrF(Me₂amd)₃ + 3 HF.", "r²SCAN+rVV10": 4.0, "HSE06-D3(BJ)": 3.59, "rev-vdW-DF2": 3.37, "RPBE": 2.98, "ωB97M-V": 3.92}], "agreement": {"margin": 0.03, "all methods but RPBE": {"on_each_member's_sign": {"agree": 3, "disagree": 0}, "on_each_pair's_order": {"agree": 3, "disagree": 0}}, "all methods": {"on_each_member's_sign": {"agree": 3, "disagree": 0}, "on_each_pair's_order": {"agree": 3, "disagree": 0}}, "HSE06-D3(BJ) against r²SCAN+rVV10": {"on_each_member's_sign": {"agree": 3, "disagree": 0}, "on_each_pair's_order": {"agree": 3, "disagree": 0}, "mean_difference": -0.403, "mean_absolute_difference_as_percent_of_the_mean_size": 11.7, "mean_absolute_difference_in_changes_between_members_as_percent_of_their_mean_size": 5.4}, "rev-vdW-DF2 against r²SCAN+rVV10": {"on_each_member's_sign": {"agree": 3, "disagree": 0}, "on_each_pair's_order": {"agree": 3, "disagree": 0}, "mean_difference": -0.647, "mean_absolute_difference_as_percent_of_the_mean_size": 18.8, "mean_absolute_difference_in_changes_between_members_as_percent_of_their_mean_size": 2.7}, "ωB97M-V against r²SCAN+rVV10": {"on_each_member's_sign": {"agree": 3, "disagree": 0}, "on_each_pair's_order": {"agree": 3, "disagree": 0}, "mean_difference": -0.0467, "mean_absolute_difference_as_percent_of_the_mean_size": 1.4, "mean_absolute_difference_in_changes_between_members_as_percent_of_their_mean_size": 7.2}, "RPBE against r²SCAN+rVV10": {"on_each_member's_sign": {"agree": 3, "disagree": 0}, "on_each_pair's_order": {"agree": 3, "disagree": 0}, "mean_difference": -1.53, "mean_absolute_difference_as_percent_of_the_mean_size": 44.6, "mean_absolute_difference_in_changes_between_members_as_percent_of_their_mean_size": 83.8}}}]}